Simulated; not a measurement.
{"material": "amorphous C₆₅B₂₅N₁₀ at 2.802 g/cm³", "nominal_atomic_percent": {"B": 25.0, "C": 65.0, "N": 10.0}, "how_its_cells_were_made": "Learned potentials (NEPs) cooled 6 melts of about 101 atoms (starting temperature 4500 to 5100 K) at 10 to 39 K/ps, at the stated density. Of several coolings of each, the amorphous one of lowest energy was annealed by the learned potential PET-MAD. The amorphous ones were 3 from NEP89. VASP, in r²SCAN+rVV10 without spin, then relaxed each glass's atoms at 0 K. Springs hindered gas molecules from forming while it was hot. The density is an input. So fast a quench leaves far more dangling bonds than a real film has, and the composition may really crystallise or unmix.", "cell": "Number 2 of 3. One cell's values scatter about the glass's.", "atoms_in_the_cell": {"B": 26, "C": 67, "N": 10}, "structure": {"method": "A learned potential's quench, last relaxed in r²SCAN+rVV10 by our DFT code.", "cubic_cell_side_angstrom": 8.99, "positions_angstrom": {"B": [[2.08, 2.04, 4.71], [3.98, 0.17, 8.27], [1.93, 4.24, 3.35], [4.23, 5.9, 6.81], [5.18, 2.53, 7.96], [6.46, 6.15, 5.72], [1.9, 7.73, 5.31], [6.07, 7.74, 3.62], [5.19, 2.0, 2.57], [3.8, 7.71, 1.05], [1.46, 0.04, 3.26], [0.69, 2.21, 2.77], [5.63, 0.39, 0.43], [3.6, 6.12, 3.43], [7.82, 5.34, 7.85], [4.62, 7.73, 4.76], [0.11, 7.42, 8.75], [7.26, 1.06, 5.94], [6.95, 2.67, 7.9], [2.99, 8.29, 7.28], [1.77, 6.14, 1.83], [2.05, 0.61, 8.53], [1.07, 5.37, 8.72], [4.48, 2.77, 5.66], [0.21, 4.28, 1.63], [6.18, 3.61, 0.2]], "C": [[7.03, 6.57, 2.9], [6.37, 7.59, 5.22], [5.48, 5.95, 7.81], [7.86, 1.41, 8.4], [1.49, 5.15, 6.0], [5.87, 7.26, 8.38], [8.32, 8.52, 1.91], [6.25, 0.26, 3.12], [8.51, 1.99, 0.64], [6.9, 1.99, 4.79], [4.04, 8.58, 2.34], [8.74, 3.44, 0.39], [4.39, 7.44, 3.23], [1.24, 3.03, 7.24], [3.23, 3.82, 0.62], [2.13, 4.15, 6.71], [6.26, 2.64, 1.55], [2.85, 0.29, 2.63], [2.86, 1.55, 1.99], [7.41, 5.5, 3.84], [8.09, 1.78, 7.01], [2.95, 3.2, 3.98], [5.44, 5.37, 1.33], [4.21, 3.83, 4.57], [1.96, 6.48, 6.19], [7.83, 8.07, 0.51], [0.76, 8.95, 1.67], [3.58, 2.58, 2.64], [3.91, 3.65, 1.78], [3.6, 4.86, 8.69], [2.48, 7.07, 0.78], [0.7, 1.42, 1.39], [7.59, 4.0, 8.61], [6.71, 8.59, 6.23], [2.75, 6.79, 7.34], [6.62, 8.32, 7.56], [1.77, 1.58, 7.27], [7.43, 0.65, 2.37], [4.11, 0.1, 5.23], [5.22, 0.48, 1.97], [1.39, 8.21, 0.39], [7.43, 1.87, 1.67], [5.11, 5.02, 8.94], [2.13, 3.1, 0.36], [7.09, 0.17, 8.68], [8.22, 7.4, 2.86], [2.07, 1.75, 0.8], [5.78, 1.46, 4.0], [4.82, 6.31, 5.45], [0.1, 7.06, 3.85], [8.55, 3.66, 5.5], [8.67, 5.81, 4.42], [0.25, 4.9, 5.3], [4.71, 1.31, 5.03], [2.18, 1.24, 6.04], [8.95, 2.84, 6.54], [3.54, 4.42, 7.2], [2.56, 6.04, 8.63], [5.28, 4.36, 3.65], [6.71, 4.33, 4.04], [6.81, 7.06, 0.54], [4.9, 4.52, 2.25], [1.04, 3.71, 8.61], [2.79, 8.92, 5.89], [6.48, 6.27, 1.57], [4.4, 5.31, 4.44], [7.36, 3.3, 4.76]], "N": [[1.09, 1.42, 3.85], [2.35, 5.59, 3.0], [4.79, 1.27, 8.51], [0.0, 6.2, 7.98], [0.67, 5.53, 1.23], [0.75, 3.65, 2.79], [1.16, 7.88, 4.16], [4.79, 8.06, 0.04], [6.69, 5.64, 6.99], [4.34, 3.21, 6.98]]}}, "density": {"method": "It's an input.", "g_per_cm3": 2.8}, "pressure": {"method": "The static pressure at that density, in r²SCAN+rVV10 by our DFT code.", "known_error": "It was within 1.5 GPa of VASP's in 19 films. It depends on the quench, and isn't a prediction of a deposited film's stress.", "caution": "Some of these results are doubtful; see the notes after them.", "gpa": 15.3, "notes_on_the_results": {"caution": ["At this density the quenched network is strongly compressed, so the values below aren't those of a film that is free of stress."]}}, "thermal_conductivity": {"method": "Calculated by the harmonic theory of Allen and Feldman, in r²SCAN+rVV10 without spin, by our plane-wave PAW DFT code. That relaxed the cell's atoms again at its volume, to 0.003 eV/Å, and found its force constants by perturbation theory, at 500 eV and the k-point (¼, ¼, ¼). They were interpolated to 4×4×4 wavevectors. The long-ranged forces of the Born charges are left out in this cell, where the filled and empty levels at that k-point, which may be a defect's, lie within 0.5 eV, and the levels there are smeared by 0.05 eV. A mode's diffusivity sums its couplings to the others by the heat flux, and we gave that sum's delta function a Gaussian's standard deviation of 2.6 meV, which is four spacings of the lower half of the modes. The modes have Bose–Einstein statistics, and the structure is frozen at every temperature. Anharmonicity, the long free paths of sound waves, any electrons' heat and a film's interfaces are left out.", "known_error": "It failed its check, and can read far too low. For 17 films of silicon nitride, silicon and carbon at room temperature, it gave a median 0.7 of the measured value, and 0.4 to 1.0 for eight in ten. It told them apart no better than one constant does. Hydrogenated silicon came out at a third of the measured value, and a bulk diamond-like carbon at under a tenth. Three carbon films read 0.8 to 1.5 at room temperature, and 0.4 to 0.9 at 100 K.", "cautions": ["Some of these results are doubtful; see the notes after them."], "at_300_k_w_per_m_k": 2.05, "along_x_y_and_z_at_300_k_w_per_m_k": [1.79, 2.56, 1.81], "by_temperature_w_per_m_k": {"100 K": 0.455, "150 K": 0.881, "200 K": 1.32, "250 K": 1.72, "300 K": 2.05, "400 K": 2.56, "500 K": 2.89, "600 K": 3.11}, "notes_on_the_results": {"cautions": ["In this cell, halving or doubling the Gaussian changes the value at 100 K by 24%."]}}, "notes_on_the_results": {"remarks": ["3 of the 6 melts ended with crystallites or stacked layers, and are left out."]}, "run_times": ["r²SCAN+rVV10 relaxation, perturbation theory and Allen–Feldman sums in our DFT code (103 atoms): 287 s on 16 vCPUs (AMD EPYC)."]}